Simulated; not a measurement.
{"formula": "CoV2S4", "space_group": "C2/m", "property": "magnetocrystalline anisotropy and orbital moments", "method": {"name": "r²SCAN with spin–orbit coupling, in the projected form, by second variation, summed by tetrahedra, without the spins' canting", "program": "dft", "known_error": "On 20 ferromagnetic metals in our tests, given their measured structures and orders, it had the measured easy direction for 16 and the anisotropy constant within a factor of two for 10, but another order can reverse its sign. r²SCAN has no unique form for spins that can tilt. On 60 random magnets with small cells, in the DFT code but with smearing, older PAW data and coarser k-meshes, the spin–orbit part in its multicollinear form, which we trust less, differed from the projected form's by a median of 21%, and had the other sign for 6."}, "notes": ["In the calculated order, spins are opposed in all of the Co–V pairs at 2.89 Å and in none of the V–V pairs at 3.09 Å. The real crystal's pattern can be another.", "The anisotropy is for 0 K, and includes the dipolar energy. We haven't tested the orbital moments against measurements.", "An element's sites are numbered as they come in the structure.", "The remaining notes are on the crystal's structure and ground state.", "r²SCAN can give a metal moments that are too large, or that the real one lacks, and can choose the wrong order."], "caution": "The crystal's structure or ground state is in some doubt; see the notes after the results.", "values": {"anisotropy_constant_MJ_per_m3": 0.45, "anisotropy_energy_meV_per_magnetic_atom": 0.11, "easy_axis": "[0.98 0 1]", "hard_axis": "[−0.02 0 1]", "direction_is_clear_of_the_k_point_error": true, "spin_magnetisation_T": 0.1, "orbital_moments_μB": {"spins along [0.98 0 1]": {"Co": 0.086, "V": -0.024, "S1": 0.002}, "spins along b": {"Co": 0.084, "V": -0.017, "S1": 0.002}}}, "structure": {"cell": {"a": 12.456, "b": 3.465, "c": 5.884, "beta": 116.83}, "sites": [["Co", "2a", 0, 0, 0], ["V", "4i", 0.2588, 0, 0.2915], ["S", "4i", 0.117, 0, 0.4501], ["S", "4i", 0.3641, 0, 0.0228]], "relaxed_in": "r²SCAN", "starting_structure": "a calculated one from the Materials Project"}, "ground_state": {"method": "r²SCAN", "program": "dft", "energy_above_hull_meV_per_atom": 30, "magnetic_order": "ferrimagnetic"}, "notes_on_the_results": {"notes": ["Spin–orbit coupling is added to the collinear state by second variation. In r²SCAN the spin moments within atomic spheres are Co −2.26, V 1.56, S1 −0.11, S2 −0.11 μB. The magnetic atoms are taken to be those of Co and V.", "The easiest direction is [0.98 0 1]. Spins along b cost 0.106 meV per magnetic atom more, and along [−0.02 0 1], the hardest, 0.121. The barrier between the first two is K = 0.45 MJ/m³.", "In meV per magnetic atom, the energy along b less that along [0.98 0 1] is made of +0.142 from spin–orbit coupling in second variation with smearing, +0.000 from removing the smearing and −0.036 from the dipolar fields between the atoms (without a sample's shape). Half the change in each element's spin–orbit energy is Co +0.130, V +0.028, S −0.018. That splits what two elements cause together equally between them, and would add up to the first part if second order were exact.", "Orbital moments are means over a site's atoms, projected on orthogonalised (Löwdin) atomic orbitals, in second variation, and positive where parallel to the atom's spin.", "The anisotropy field 2|K|/M would be 11.0 T and the hardness 7.32, but no field, magnetic hardness or energy product is given as a value where μ₀M is under 0.2 T.", "The dipolar part is summed over the spin density of the run without spin–orbit coupling. It leaves out each atom's field on itself, taking an atom to be all the points that lie nearest to it.", "In its projected form, r²SCAN sees the spin density only along the direction that is being tested, so a tilt of the spins away from that direction has no exchange field. Symmetry lets the spins cant when they lie along some of these directions. The projected form leaves out the energy of that canting, which can exceed the whole anisotropy, and reverse its sign.", "The finest k-mesh has 3,072 points. The directions' energies are summed on it by tetrahedra, which have no smearing but converge more slowly with the k-mesh. The density, the spin and orbital moments and the elements' shares have a Gaussian smearing of 0.1 eV. The PAW data and the cutoff, of 561 eV, are the defaults of the DFT code.", "The remaining notes are on the crystal's structure and ground state.", "The ground state's bands, in r²SCAN, touch or overlap only slightly, and that functional can close a real gap."]}, "run_times": {"this_property": ["r²SCAN single point (7 atoms, 384 k-points, spin-polarised): 71 s on 4 vCPUs (Intel Xeon).", "NumPy and SciPy, dipolar sum over the spin density: 8 s on 4 vCPUs (Intel Xeon).", "r²SCAN single point with force-theorem magnetic anisotropy, continued from the converged state, 2 runs (7 atoms, 384 k-points, spin-polarised): 2.5 min and 9.5 min (3,072-point k-mesh for the non-self-consistent bands) on 4 vCPUs (Intel Xeon).", "Together these used 53 vCPU-minutes."]}}